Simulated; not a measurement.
{"formula": "AgGaO(SO4)", "space_group": "C2/c", "property": "band gap", "method": {"name": "HSE06, without phonons or spin–orbit coupling, but for the values that name the coupling", "program": "dft", "known_error": "In our tests on 80 compounds of Cu or Ag, HSE06 missed the measured gap by 0.35 eV on average, and was usually too narrow."}, "notes": ["Coordinates of k are in the reciprocal axes of the conventional cell."], "structure": {"cell": {"a": 6.887, "b": 8.817, "c": 6.715, "beta": 113.78}, "sites": [["Ag", "4e", 0, 0.3317, 0.25], ["Ga", "4a", 0, 0, 0], ["S", "4e", 0, 0.6816, 0.25], ["O", "4e", 0, 0.0709, 0.25], ["O", "8f", 0.0926, 0.2205, 0.6299], ["O", "8f", 0.1667, 0.4166, 0.9059]], "relaxed_in": "r²SCAN", "starting_structure": "a calculated one from the Alexandria database"}, "values": {"band_gap_eV": 3.93, "gap_type": "indirect", "valence_top_at": "zone-boundary point k = (0, 1, 0)", "conduction_bottom_at": "Γ", "least_direct_gap_eV": 4.05, "least_direct_gap_at": "Γ", "band_gap_with_spin_orbit_eV": 3.88}, "ground_state": {"method": "r²SCAN", "program": "dft", "energy_above_hull_meV_per_atom": 73, "band_gap_eV": 2.58, "magnetic_order": "none"}, "notes_on_the_results": {"notes": ["The gap with spin–orbit coupling is HSE06's, less the 0.05 eV that the coupling takes from the gap in r²SCAN on this structure."]}, "run_times": {"this_property": ["HSE06 single point with band energies (16 atoms, 48 k-points, bands at 5 k-points): 20 s on 16 vCPUs (AMD EPYC).", "r²SCAN+SOC single point with band energies (16 atoms, 48 k-points, with a search for the band edges over many further k-points): 13 s on 16 vCPUs (AMD EPYC).", "Together these used 8.8 vCPU-minutes.", "Of these, the runs added for a study of the band edges with spin–orbit coupling (methods run: r²SCAN+SOC) used 3.5 vCPU-minutes.", "A calculation may also rest on runs that weren't added for it."]}}